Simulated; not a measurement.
{"formula": "ScRuSi", "space_group": "P-62m", "property": "relaxed structure and formation energy", "method": {"name": "r²SCAN", "program": "dft", "known_error": "On alloys and other crystals with few anions or none in our tests, it missed measured formation enthalpies by 0.05 eV per atom and volumes by 1.5% on average."}, "notes": ["A learned potential took the relaxation's first steps, and DFT finished it. No distortion of lower symmetry was looked for, except any that an order of spins or orbitals brings, so the crystal may be unstable against one.", "The hull is built from a list of measured and predicted phases of these elements, in the same method. Most of those were relaxed by a learned potential and then loosely by DFT, which in a few left the potential's cell as it was.", "In our tests the cohesive energies of 22 transition metals missed by 0.4 eV per atom on average, and a compound carries its elements' errors in proportion.", "The states at the Fermi level are averaged over about 0.1 eV.", "A label such as Si1 counts that element's sites, in the structure's order.", "The formation energy is relative to hcp Sc (ferromagnetic in r²SCAN, unlike the real metal; the moments lower it by about 40 meV per atom), hcp Ru and diamond Si."], "caution": "Some of these results are doubtful; see the notes after them.", "values": {"formation_energy_eV_per_atom": -0.969, "energy_above_hull_meV_per_atom": 0, "cohesive_energy_eV_per_atom": 5.97, "band_gap_eV": 0.0, "states_at_fermi_level_per_eV_per_atom": 0.21, "unenhanced_sommerfeld_coefficient_mJ_per_K2_per_mol_of_atoms": 0.5, "density_g_per_cm3": 6.28, "volume_Å3_per_atom": 15.35, "magnetic_order": "none", "dimensions_of_bonding": 3, "is_polar": false, "nearest_neighbours_Å": {"Ru–Si": 2.41, "Sc–Si": 2.69}, "neighbours": {"Sc": "5 Si (4 at 2.69 and 1 at 2.76 Å), 6 Ru (2 at 2.93 and 4 at 2.94 Å) and 2 Sc at 3.36 Å", "Ru": "4 Si (2 at 2.41 and 2 at 2.63 Å), 6 Sc (2 at 2.93 and 4 at 2.94 Å) and 2 Ru at 3.00 Å", "Si1": "6 Ru at 2.41 Å and 3 Sc at 2.76 Å", "Si2": "3 Ru at 2.63 Å and 6 Sc at 2.69 Å"}, "shortest_distances_of_other_pairs_Å": {"Si–Si": 3.36}, "lowest_mixture_of_other_formulas": [{"formula": "Sc3Ru2Si3", "space_group": "Cmcm", "share_of_atoms": 0.667, "formation_energy_eV_per_atom": -0.944, "structure_is_by_analogy": true}, {"formula": "Sc2Ru5Si3", "space_group": "P4/mbm", "share_of_atoms": 0.278, "formation_energy_eV_per_atom": -0.788, "structure_is_by_analogy": true}, {"formula": "ScRu", "space_group": "Pm-3m", "share_of_atoms": 0.056, "formation_energy_eV_per_atom": -0.559, "structure_is_from": "the Materials Project"}], "energy_above_that_mixture_meV_per_atom": -89}, "measured": ["Measured on ScRuSi (Pnma): Sommerfeld coefficient 4.03 mJ/(K² mol of atoms) (from 1.8 to 6 K, from the heat capacity, on a polycrystal).", "Measured on ScRuSi (Pnma): band gap 0 eV (a metal, no gap)."], "structure": {"cell": {"a": 6.894, "c": 3.357}, "sites": [["Sc", "3f", 0.4009, 0, 0], ["Ru", "3g", 0.7484, 0, 0.5], ["Si", "1a", 0, 0, 0], ["Si", "2d", "1/3", "2/3", 0.5]], "relaxed_in": "r²SCAN", "before_relaxation": {"source": "a calculated one from the Materials Project", "space_group": "P-62m", "cell": {"a": 6.904, "c": 3.359}, "sites": [["Sc", "3f", 0.4012, 0, 0], ["Ru", "3g", 0.7484, 0, 0.5], ["Si", "1a", 0, 0, 0], ["Si", "2d", "1/3", "2/3", 0.5]]}}, "notes_on_the_results": {"notes": ["Learned potentials relaxed some other structures of this formula and put them higher, and DFT didn't calculate them, so one may still be lower. The nearest is in space group Pnma, and is estimated to lie about 25 meV per atom higher.", "The relaxed crystal is itself among the listed phases, one from the Materials Project, and the Materials Project or the COD lists a sample in its space group.", "No lower state came from starting with parallel spins."]}, "run_times": {"relaxation_and_ground_state": ["r²SCAN single point, 5 runs (9 atoms): from 3 s (275 k-points, light settings) to 30 s (112 k-points, spin-polarised) on 4 vCPUs, summing to 1.7 min.", "r²SCAN relaxation (9 atoms, 396 k-points, 6 steps): 1.8 min on 4 vCPUs (AMD EPYC).", "r²SCAN single point with band energies (9 atoms, 432 k-points, bands at 162 k-points): 8 s on 16 vCPUs (AMD EPYC).", "Together these used 16 vCPU-minutes."]}}